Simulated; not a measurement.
{"formula": "B", "space_group": "P4_2/nnm", "property": "band gap", "method": {"name": "HSE06, without phonons or spin–orbit coupling", "program": "dft", "known_error": "In our tests HSE06 closed several narrow gaps, of up to 0.3 eV, and an optical one of 0.75 eV. A zero can also be false where the real crystal has a lower symmetry."}, "notes": ["The remaining notes are on the crystal's structure and ground state.", "A real form can lie above another if it is made at high pressure or temperature. DFT can also misrank two forms, as r²SCAN puts rutile above anatase, and hcp Co above bcc."], "caution": "The crystal's structure or ground state is in some doubt; see the notes after the results.", "values": {"band_gap_eV": 0.0}, "measured": ["Measured on B (β, R-3m): band gap 1.5 eV (300 K).", "Measured on B (phase not stated): band gap 1.5 eV (0 K).", "Measured on B (phase not stated): band gap 1.5 eV (approximate)."], "structure": {"origin_choice": 2, "cell": {"a": 8.84, "c": 4.928}, "sites": [["B", "2a", 0.25, 0.75, 0.25], ["B", "8m", 0.0042, 0.9958, 0.1748], ["B", "8m", 0.1212, 0.8788, 0.3576], ["B", "16n", 0.0218, 0.6673, 0.8381], ["B", "16n", 0.0798, 0.1639, 0.6552]], "relaxed_in": "r²SCAN", "starting_structure": "a calculated one from the Alexandria database"}, "ground_state": {"method": "r²SCAN", "program": "dft", "energy_above_hull_meV_per_atom": 97, "band_gap_eV": 0.0, "magnetic_order": "none"}, "notes_on_the_results": {"notes": ["The remaining notes are on the crystal's structure and ground state.", "Another structure of this formula, a measured one (COD 9017847) in space group R-3m, lies 97 meV per atom below the crystal.", "The ground state's Fermi level lies about 1.0 eV below a gap of about 0.6 eV, with 6 holes between them for every 50 atoms."]}, "run_times": {"this_property": ["HSE06 single point with band energies (50 atoms, 54 k-points, bands at 10 k-points): 15 min on 16 vCPUs (AMD EPYC)."]}}